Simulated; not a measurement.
{"formula": "Ag2Zn3F8", "space_group": "C2/m", "property": "Bader charges", "method": {"name": "r²SCAN, with Bader's analysis of the density", "program": "our DFT code", "known_error": "In our tests on over 100 crystals, our DFT code's and VASP's mean charges of an element differed by 0.01 e in the median, and by about 0.3 e at most, in perchlorates, where our DFT code's match a calculation with all the electrons."}, "notes": ["A Bader charge is not an oxidation state: in a salt it's usually smaller, and in an alloy it also counts how the atoms share the space.", "Our own script averages the atoms' charges, and gives any maximum of the density on a bond between two like atoms of a non-metal or metalloid to those atoms.", "The remaining notes are on the crystal's structure and ground state.", "r²SCAN puts Cu's and Ag's filled d levels too high, so such a compound's gap is typically 1 to 2 eV too narrow, and can close."], "values": {"mean_charges_e": {"Ag": 0.79, "Zn": 1.5, "F": -0.76}, "mean_basin_volumes_Å3": {"Ag": 19.9, "Zn": 8.6, "F": 14.0}}, "structure": {"cell": {"a": 10.942, "b": 6.244, "c": 5.277, "beta": 92.03}, "sites": [["Ag", "4i", 0.2786, 0, 0.9839], ["Zn", "2a", 0, 0, 0], ["Zn", "4h", 0, 0.2585, 0.5], ["F", "4i", 0.0974, 0, 0.6749], ["F", "4i", 0.3969, 0, 0.3633], ["F", "8j", 0.0988, 0.223, 0.1886]], "relaxed_in": "r²SCAN", "starting_structure": "a calculated one from the Alexandria database"}, "ground_state": {"method": "r²SCAN", "program": "our DFT code", "energy_above_hull_meV_per_atom": 57, "magnetic_order": "none"}, "run_times": {"this_property": ["Our DFT code, r²SCAN single point with Bader charges (13 atoms, 216 k-points): 23 s on 4 vCPUs (AMD EPYC)."]}}